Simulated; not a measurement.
{"formula": "Sr4Cu2Zn3", "space_group": "C2/m", "property": "electric field gradients and quadrupole couplings", "method": {"name": "r²SCAN", "program": "dft", "known_error": "In our tests on 74 crystals, 83 quadrupole couplings of various elements lay typically 10% from the measured ones, and within 25% four times in five, though small ones can be far off."}, "notes": ["The gradients are for atoms at rest. Vzz is the tensor's principal value of largest size. A coupling is the size of eQVzz/h, for the isotope's tabulated quadrupole moment Q (Stone, IAEA, INDC(NDS)-0833, 2021). A site's number counts its element's sites in the structure's order."], "caution": "Some of these results are doubtful; see the notes after them.", "values": {"sites": {"Sr1": {"Vzz_1e21_V_per_m2": 3.6, "asymmetry": 0.54, "isotope": "87Sr", "quadrupole_coupling_size_MHz": 26.5, "highest_NQR_line_MHz": 4.32}, "Sr2": {"Vzz_1e21_V_per_m2": 3.79, "asymmetry": 0.71, "isotope": "87Sr", "quadrupole_coupling_size_MHz": 27.9, "highest_NQR_line_MHz": 4.46}, "Cu": {"Vzz_1e21_V_per_m2": 3.92, "asymmetry": 0.04, "Vzz_axis": "at 70° to its shortest bond (to Zn)", "isotope": "63Cu", "quadrupole_coupling_size_MHz": 20.8, "highest_NQR_line_MHz": 10.4}, "Zn1": {"Vzz_1e21_V_per_m2": 5.15, "asymmetry": 0.01, "isotope": "67Zn", "quadrupole_coupling_size_MHz": 15.2, "highest_NQR_line_MHz": 4.56}, "Zn2": {"Vzz_1e21_V_per_m2": 2.93, "asymmetry": 0.41, "isotope": "67Zn", "quadrupole_coupling_size_MHz": 8.64, "highest_NQR_line_MHz": 2.51}}}, "structure": {"cell": {"a": 16.96, "b": 4.019, "c": 7.674, "beta": 110.16}, "sites": [["Sr", "4i", 0.2338, 0, 0.197], ["Sr", "4i", 0.4256, 0, 0.6163], ["Cu", "4i", 0.4156, 0, 0.0375], ["Zn", "2a", 0, 0, 0], ["Zn", "4i", 0.0958, 0, 0.7728]], "relaxed_in": "r²SCAN", "starting_structure": "a calculated one from the Alexandria database"}, "ground_state": {"method": "r²SCAN", "program": "dft", "energy_above_hull_meV_per_atom": 61, "magnetic_order": "none"}, "notes_on_the_results": {"notes": ["By Löwdin's projections, Cu's d orbitals hold 9.79 electrons, and dxy + dx²−y² − (dxz + dyz)/2 − dz² is 0.00, with z along the axis of Vzz. These counts move charge from anions to cations, so they compare only between sites with like neighbours, and to about 0.03 electron. A positive imbalance makes Vzz more positive, but uneven p orbitals, which aren't counted, often outweigh it.", "At Sr1, Sr2, Zn1 and Zn2, a coarser mesh of k-points may change the gradient by up to a quarter, or by 0.04 × 10²¹ V/m² where it is small."]}, "run_times": {"this_property": ["r²SCAN single point with electric field gradients, 2 runs (9 atoms): 46 s (972 k-points) and 68 s (1,760 k-points) on 16 vCPUs (Intel Xeon).", "r²SCAN single point (9 atoms, 405 k-points): 27 s on 16 vCPUs (Intel Xeon).", "Together these used 38 vCPU-minutes."]}}